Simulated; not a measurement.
{"formula": "MgPd2Ga8", "space_group": "C2/m", "property": "electric field gradients and quadrupole couplings", "method": {"name": "r²SCAN", "program": "our DFT code", "known_error": "In our tests on 74 crystals, 83 quadrupole couplings of various elements lay typically 10% from the measured ones, and within 25% four times in five, though small ones can be far off."}, "notes": ["The gradients are for atoms at rest. Vzz is the tensor's principal value of largest size. A coupling is the size of eQVzz/h, for the isotope's tabulated quadrupole moment Q (Stone, IAEA, INDC(NDS)-0833, 2021). A site's number counts its element's sites in the structure's order.", "The gradient at Pd is what is left of large parts that cancel. In our repeats of gradients over 0.3 × 10²¹ V/m² that passed our other checks, our DFT code's and VASP's sizes differed by over a quarter at 3 of 36 sites of Pd and 12 of 55 of Pt."], "caution": "Some of these results are doubtful; see the notes after them.", "structure": {"cell": {"a": 11.445, "b": 7.066, "c": 5.054, "beta": 101.39}, "sites": [["Mg", "2a", 0, 0, 0], ["Pd", "4i", 0.2204, 0, 0.3082], ["Ga", "4i", 0.2134, 0, 0.8018], ["Ga", "4i", 0.4188, 0, 0.1413], ["Ga", "8j", 0.1031, 0.2881, 0.4086]], "relaxed_in": "r²SCAN", "starting_structure": "a calculated one from the Alexandria database"}, "values": {"sites": {"Mg": {"Vzz_1e21_V_per_m2": -2.92, "asymmetry": 0.25, "isotope": "25Mg", "quadrupole_coupling_size_MHz": 14.1, "highest_NQR_line_MHz": 4.17}, "Pd": {"Vzz_1e21_V_per_m2": 1.35, "asymmetry": 0.36, "isotope": "105Pd", "quadrupole_coupling_size_MHz": 21.5, "highest_NQR_line_MHz": 6.3}, "Ga1": {"Vzz_1e21_V_per_m2": 13.6, "asymmetry": 0.87, "Vzz_axis": "along b", "isotope": "69Ga", "quadrupole_coupling_size_MHz": 56.0, "highest_NQR_line_MHz": 31.4}, "Ga2": {"Vzz_1e21_V_per_m2": -6.16, "asymmetry": 0.92, "Vzz_axis": "along a", "isotope": "69Ga", "quadrupole_coupling_size_MHz": 25.5, "highest_NQR_line_MHz": 14.4}, "Ga3": {"Vzz_1e21_V_per_m2": 6.11, "asymmetry": 0.52, "Vzz_axis": "at 81° to its shortest bond (to Pd)", "isotope": "69Ga", "quadrupole_coupling_size_MHz": 25.3, "highest_NQR_line_MHz": 13.2}}}, "ground_state": {"method": "r²SCAN", "program": "our DFT code", "energy_above_hull_meV_per_atom": 122, "magnetic_order": "none"}, "notes_on_the_results": {"notes": ["By Löwdin's projections, Ga1's p orbital along the axis of Vzz holds 0.47 electrons, and the two across it 0.78 each on average; Ga2's p orbital along the axis of Vzz holds 0.76 electrons, and the two across it 0.63 each on average; Ga3's p orbital along the axis of Vzz holds 0.59 electrons, and the two across it 0.74 each on average. These counts move charge from anions to cations, so they compare only between sites with like neighbours, and to about 0.03 electron. In our tests such counts followed large changes of a gradient, but not always those of about 10%.", "At Mg and Pd, a coarser mesh of k-points may change the gradient by up to a quarter, or by 0.04 × 10²¹ V/m² where it is small.", "Where the asymmetry is near 1, Vzz's sign and axis say little."]}, "run_times": {"this_property": ["Our DFT code, r²SCAN single point with electric field gradients, 2 runs (11 atoms): 8 s (480 k-points) and 15 s (1,056 k-points) on 16 vCPUs (AMD EPYC).", "Our DFT code, r²SCAN single point (11 atoms, 480 k-points): 12 s on 16 vCPUs (AMD EPYC).", "Together these used 9.3 vCPU-minutes."]}}